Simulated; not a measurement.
{"formula": "La4AuSn8", "space_group": "Pmm2", "property": "Bader charges", "method": {"name": "r²SCAN, with Bader's analysis of the density", "program": "our DFT code", "known_error": "In our tests on over 100 crystals, our DFT code's and VASP's mean charges of an element differed by 0.01 e in the median, and by about 0.3 e at most, in perchlorates, where our DFT code's match a calculation with all the electrons."}, "notes": ["Sites are numbered by element in the order of the structure's list, and are given only where an element's atoms differ by 0.05 e or more.", "A Bader charge is not an oxidation state: in a salt it's usually smaller, and in an alloy it also counts how the atoms share the space.", "Our own script averages the atoms' charges, and gives any maximum of the density on a bond between two like atoms of a non-metal or metalloid to those atoms.", "Electrons between the atoms, as in an electride, count as an atom's unless the density has a maximum there.", "The values leave out spin–orbit coupling."], "structure": {"cell": {"a": 4.457, "b": 4.544, "c": 18.655}, "sites": [["La", "1a", 0, 0, 0], ["La", "1b", 0, 0.5, 0.4854], ["La", "1c", 0.5, 0, 0.2053], ["La", "1d", 0.5, 0.5, 0.6982], ["Au", "1a", 0, 0, 0.7703], ["Sn", "1a", 0, 0, 0.349], ["Sn", "1a", 0, 0, 0.6273], ["Sn", "1b", 0, 0.5, 0.1555], ["Sn", "1b", 0, 0.5, 0.8608], ["Sn", "1c", 0.5, 0, 0.5298], ["Sn", "1c", 0.5, 0, 0.8611], ["Sn", "1d", 0.5, 0.5, 0.0548], ["Sn", "1d", 0.5, 0.5, 0.342]], "relaxed_in": "r²SCAN", "starting_structure": "a calculated one from the Alexandria database"}, "values": {"mean_charges_e": {"La": 1.44, "Au": -1.21, "Sn": -0.57}, "charges_of_unlike_sites_e": {"La1": 1.43, "La2": 1.36, "La3": 1.4, "La4": 1.56, "Sn1": -0.55, "Sn2": -0.72, "Sn3": -0.82, "Sn4": -0.16, "Sn5": -0.68, "Sn6": -0.14, "Sn7": -0.91, "Sn8": -0.55}, "mean_basin_volumes_Å3": {"La": 24.5, "Au": 26.8, "Sn": 31.7}}, "ground_state": {"method": "r²SCAN", "program": "our DFT code", "energy_above_hull_meV_per_atom": 24, "magnetic_order": "none"}, "run_times": {"this_property": ["Our DFT code, r²SCAN single point with Bader charges (13 atoms, 252 k-points): 42 s on 16 vCPUs (Intel Xeon)."]}}